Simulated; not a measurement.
{"formula": "HfGa2Al3", "space_group": "P-4m2", "property": "plasma frequency and Fermi velocity", "method": {"name": "r²SCAN", "program": "The DFT code and BoltzTraP2 26.3.1", "known_error": "In our tests on 28 metals, its plasma frequencies missed the measured ones by 13% in the median and were mostly too high, most of all in the magnets Fe and FeSn, at 1.7 and 2.6 times the measured."}, "notes": ["BoltzTraP2 interpolated the bands from 180 irreducible k-points. The sums over the Fermi surface are at 300 K, without spin–orbit coupling. The plasma frequency is Drude's, unscreened. All electrons are taken to have one mean free path λ, which isn't calculated. Correlations that make electrons heavier are left out."], "structure": {"cell": {"a": 4.035, "c": 6.561}, "sites": [["Hf", "1a", 0, 0, 0], ["Ga", "2g", 0, 0.5, 0.2998], ["Al", "1b", 0.5, 0.5, 0], ["Al", "2g", 0, 0.5, 0.6839]], "relaxed_in": "r²SCAN", "starting_structure": "a calculated one from the Alexandria database"}, "values": {"plasma_frequency_eV": 4.88, "rms_fermi_velocity_1e5_m_per_s": 7.52, "resistivity_times_mean_free_path_1e-16_ohm_m2": 18.2, "lowest_plasma_frequency_eV": 4.06, "highest_plasma_frequency_eV": 5.25, "resistivity_times_mean_free_path_along_best_axis_1e-16_ohm_m2": 16.0, "resistivity_times_mean_free_path_along_worst_axis_1e-16_ohm_m2": 25.1}, "ground_state": {"method": "r²SCAN", "program": "dft", "energy_above_hull_meV_per_atom": 76, "magnetic_order": "none"}, "notes_on_the_results": {"notes": ["The plasma frequency is 5.25 eV in the ab plane and 4.06 along c, with a root mean square of 4.88. On their own k-mesh, these sums have 0.29 states per eV and atom at the Fermi level.", "The resistivity times λ is 16.0 × 10⁻¹⁶ Ω m² in the ab plane and 25.1 along c, with a harmonic mean of 18.2."]}, "run_times": {"this_property": ["r²SCAN single point with band energies, 3 runs (6 atoms, 392 k-points): from 7 s (bands at 75 k-points) to 32 s (bands at 320 k-points) on 4 vCPUs, summing to 55 s.", "BoltzTraP2, band interpolation and Boltzmann transport, 2 runs (6 atoms, 4 bands): 13 s (180 irreducible k-points) and 14 s (75 irreducible k-points) on 4 vCPUs (AMD EPYC).", "Together these used 5.5 vCPU-minutes."]}}